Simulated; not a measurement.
{"formula": "Cu2MgSiS4", "space_group": "I-42m", "property": "point defect", "of": {"defect": "Li on Mg's site"}, "method": {"name": "HSE06 supercell at one k-point, with the atoms held where r²SCAN left them after a search in PBEsol, and corrected for its size", "program": "VASP 6.6.1, with our DFT code for the band gap and the permittivities, and pydefect 0.10.1 for the correction"}, "notes": ["Charges from +1 to −1 were calculated, in a supercell of 48 atoms whose images lie 9.9 Å apart. There, at one mean-value k-point, away from Γ, VASP relaxed eight defect structures with PBEsol, and then, with r²SCAN, the best at each charge that the defect held. A relaxation stops, often at its first step in the second functional, once it is predicted to gain under 4 meV more in the first or 8 meV in the second, and that gain is counted. One that runs out of steps may have up to 50 meV left. The size correction (after Kumagai and Oba) uses a static permittivity of 8.2.", "Only the nearest neighbours are listed, so longer bonds may be left out.", "The remaining notes are on the crystal's structure and ground state.", "r²SCAN puts Cu's and Ag's filled d levels too high, so such a compound's gap is typically 0.6 to 1.1 eV too narrow, and can close."], "caution": "Some of these results are doubtful; see the notes after them.", "values": {"host_band_gap_eV": 2.98, "stable_charges": [0, -1], "transition_levels": [{"charges": "0/-1", "above_valence_band_eV": null, "below_conduction_band_eV": null}]}, "structure": {"cell": {"a": 5.391, "c": 10.228}, "sites": [["Cu", "4d", 0, 0.5, 0.25], ["Mg", "2a", 0, 0, 0], ["Si", "2b", 0, 0, 0.5], ["S", "8i", 0.2249, 0.2249, 0.3742]], "relaxed_in": "r²SCAN", "starting_structure": "a calculated one from the Open Quantum Materials Database"}, "ground_state": {"method": "r²SCAN", "program": "our DFT code", "energy_above_hull_meV_per_atom": 3, "magnetic_order": "none"}, "notes_on_the_results": {"notes": ["VASP then ran HSE06 on two of the defect's structures and on the perfect cell, with the atoms held. Those are the states that were stable in r²SCAN or might become so, and the hybrid hasn't tested any other charge. The valence-band top is the perfect cell's highest level, moved by r²SCAN's step from its k-point to the true top, and the gap of 3.0 eV is HSE06's by our DFT code.", "A carrier is widely spread in the hybrid. In so small a cell its exchange with itself and the size correction then make its level too deep, so that isn't settled. In our tests such acceptors came out 0.15 to 0.35 eV deeper than measured.", "As the Fermi level rises through the gap, the defect's charge goes from 0 to −1. (0/−1) isn't settled, and came out 0.33 eV above the valence-band top and 2.65 eV below the conduction-band bottom. No positive state was found to be stable in the gap.", "Counting from the valence-band top, the study from r²SCAN's energies, in the same gap, has (0/−1) shallow, about 0.22 eV from the valence-band top by a hydrogen-like model.", "At a charge of −1, it has 4 S at 2.43 Å, where Mg had 4 S at 2.46 Å. At a charge of 0, with one unpaired electron, it has 4 S at 2.43 Å, where Mg had 4 S at 2.46 Å.", "At a charge of 0 a carrier has a wide orbital, which in so small a cell gains up to 0.15 eV too much by exchange with itself, so it may be bound that much less.", "HSE06 often makes so wide a gap too narrow, by a few tenths of an eV or, in the widest, by over 2 eV, so levels may lie further from one edge or both than is given, and one just inside the true gap may be missed."], "on_the_method": {"known_error": "Only two deep acceptors' levels were checked, which were 0.06 and 0.13 eV deeper than measured."}}, "run_times": {"this_property": ["Our DFT code, r²SCAN single point (8 atoms, 75 k-points): 7 s on 4 vCPUs (Intel Xeon).", "Our DFT code, HSE06 single point with band energies (8 atoms, 75 k-points, bands at 4 k-points): 22 s on 16 vCPUs (Intel Xeon).", "Our DFT code, r²SCAN single point with band energies (8 atoms, 147 k-points, bands at 4 k-points): 7 s on 4 vCPUs (Intel Xeon).", "Our DFT code, r²SCAN DFPT Γ-point phonons, permittivity and Born charges with their ground state (8 atoms, 5×5×5 k-mesh, further k-points of its own for the field's response): 21 s on 16 vCPUs (AMD EPYC).", "pydefect, finite-size charge corrections, 8 runs: 2 to 3 s each on 4 vCPUs (AMD EPYC), summing to 18 s.", "Its runs, timed or not, include those on the perfect crystal, and the semilocal search for the defect's structures."]}}